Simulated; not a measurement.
{"formula": "C20H20N2O6", "space_group": "P-1", "property": "electric field gradients and quadrupole couplings", "method": {"name": "r²SCAN+rVV10", "program": "dft", "known_error": "In our tests on 74 crystals, 83 quadrupole couplings of various elements lay typically 10% from the measured ones, and within 25% four times in five, though small ones can be far off."}, "notes": ["The gradients are for atoms at rest. Vzz is the tensor's principal value of largest size. A coupling is the size of eQVzz/h, for the isotope's tabulated quadrupole moment Q (Stone, IAEA, INDC(NDS)-0833, 2021). A site's number counts its element's sites in the structure's order.", "Our tests had no ²H, and no ¹⁴N in a molecule. Where water or a CH₃, NH₃ or NH₄ group turns, a measured coupling is an average, and can be far smaller.", "The remaining notes are on the crystal's structure and ground state.", "In a crystal of molecules, the gap in r²SCAN+rVV10 was typically 35 to 45% narrower than by G₀W₀ in our tests."], "caution": "Some of these results are doubtful; see the notes after them.", "structure": {"cell": {"a": 3.669, "b": 10.542, "c": 10.846, "alpha": 99.23, "beta": 92.89, "gamma": 92.78}, "sites": [["C", "2i", -0.0058, 0.259, 0.1348], ["C", "2i", 0.0019, 0.1275, 0.0642], ["C", "2i", 0.0362, 0.501, 0.7221], ["C", "2i", 0.1012, 0.9766, 0.8779], ["C", "2i", 0.105, 0.1028, 0.9398], ["C", "2i", 0.1002, 0.3953, 0.3254], ["C", "2i", 0.1441, 0.6406, 0.9193], ["C", "2i", 0.1619, 0.5204, 0.847], ["C", "2i", 0.35, 0.1799, 0.7646], ["C", "2i", 0.4078, 0.8367, 0.5248], ["H", "2i", -0.038, 0.5914, 0.338], ["H", "2i", 0.1297, 0.1419, 0.6946], ["H", "2i", 0.1901, 0.9565, 0.7836], ["H", "2i", 0.2083, 0.4038, 0.4215], ["H", "2i", 0.2714, 0.4423, 0.8886], ["H", "2i", 0.2429, 0.659, 0.0162], ["H", "2i", 0.2801, 0.9109, 0.4788], ["H", "2i", 0.2766, 0.1839, 0.3241], ["H", "2i", 0.4614, 0.2713, 0.7443], ["H", "2i", 0.4369, 0.8891, 0.239], ["O", "2i", 0.2156, 0.2056, 0.8865], ["O", "2i", 0.363, 0.7226, 0.4827], ["O", "2i", 0.3937, 0.1121, 0.3742], ["N", "2i", 0.1123, 0.2787, 0.2565]], "relaxed_in": "r²SCAN+rVV10", "starting_structure": "a measured one from the Crystallography Open Database"}, "values": {"sites": {"C1": {"Vzz_1e21_V_per_m2": 2.51, "asymmetry": 0.83}, "C2": {"Vzz_1e21_V_per_m2": 1.64, "asymmetry": 0.58}, "C3": {"Vzz_1e21_V_per_m2": 3.13, "asymmetry": 0.09}, "C4": {"Vzz_1e21_V_per_m2": 2.08, "asymmetry": 0.24}, "C5": {"Vzz_1e21_V_per_m2": -3.11, "asymmetry": 0.44}, "C6": {"Vzz_1e21_V_per_m2": 3.35, "asymmetry": 0.81}, "C7": {"Vzz_1e21_V_per_m2": 2.9, "asymmetry": 0.16}, "C8": {"Vzz_1e21_V_per_m2": 3.81, "asymmetry": 0.1}, "C9": {"Vzz_1e21_V_per_m2": 4.55, "asymmetry": 0.13}, "C10": {"Vzz_1e21_V_per_m2": 3.87, "asymmetry": 0.73}, "H1": {"Vzz_1e21_V_per_m2": 2.79, "asymmetry": 0.07, "isotope": "2H", "quadrupole_coupling_size_MHz": 0.193, "highest_NQR_line_MHz": 0.148}, "H2": {"Vzz_1e21_V_per_m2": 2.7, "asymmetry": 0.1, "isotope": "2H", "quadrupole_coupling_size_MHz": 0.186, "highest_NQR_line_MHz": 0.144}, "H3": {"Vzz_1e21_V_per_m2": 2.83, "asymmetry": 0.1, "isotope": "2H", "quadrupole_coupling_size_MHz": 0.196, "highest_NQR_line_MHz": 0.152}, "H4": {"Vzz_1e21_V_per_m2": 2.75, "asymmetry": 0.07, "isotope": "2H", "quadrupole_coupling_size_MHz": 0.19, "highest_NQR_line_MHz": 0.146}, "H5": {"Vzz_1e21_V_per_m2": 2.83, "asymmetry": 0.05, "isotope": "2H", "quadrupole_coupling_size_MHz": 0.196, "highest_NQR_line_MHz": 0.149}, "H6": {"Vzz_1e21_V_per_m2": 2.92, "asymmetry": 0.07, "isotope": "2H", "quadrupole_coupling_size_MHz": 0.202, "highest_NQR_line_MHz": 0.155}, "H7": {"Vzz_1e21_V_per_m2": 2.5, "asymmetry": 0.06, "isotope": "2H", "quadrupole_coupling_size_MHz": 0.173, "highest_NQR_line_MHz": 0.132}, "H8": {"Vzz_1e21_V_per_m2": 0.79, "asymmetry": 0.33, "isotope": "2H", "quadrupole_coupling_size_MHz": 0.054, "highest_NQR_line_MHz": 0.045}, "H9": {"Vzz_1e21_V_per_m2": 2.76, "asymmetry": 0.09, "isotope": "2H", "quadrupole_coupling_size_MHz": 0.19, "highest_NQR_line_MHz": 0.147}, "H10": {"Vzz_1e21_V_per_m2": 2.68, "asymmetry": 0.09, "isotope": "2H", "quadrupole_coupling_size_MHz": 0.185, "highest_NQR_line_MHz": 0.143}, "O1": {"Vzz_1e21_V_per_m2": 17.7, "asymmetry": 0.7, "isotope": "17O", "quadrupole_coupling_size_MHz": 11.0, "highest_NQR_line_MHz": 3.05}, "O2": {"Vzz_1e21_V_per_m2": -14.7, "asymmetry": 0.02, "isotope": "17O", "quadrupole_coupling_size_MHz": 9.1, "highest_NQR_line_MHz": 2.73}, "O3": {"Vzz_1e21_V_per_m2": 11.0, "asymmetry": 0.21, "isotope": "17O", "quadrupole_coupling_size_MHz": 6.81, "highest_NQR_line_MHz": 2.02}, "N": {"Vzz_1e21_V_per_m2": -6.97, "asymmetry": 0.06, "Vzz_axis": "towards a neighbouring H", "isotope": "14N", "quadrupole_coupling_size_MHz": 3.45, "highest_NQR_line_MHz": 2.63}}}, "ground_state": {"method": "r²SCAN+rVV10", "program": "dft", "energy_above_hull_meV_per_atom": 215, "magnetic_order": "none"}, "notes_on_the_results": {"notes": ["By Löwdin's projections, N's p orbital along the axis of Vzz holds 1.50 electrons, and the two across it 1.20 each on average. These counts move charge from anions to cations, so they compare only between sites with like neighbours, and to about 0.03 electron. In our tests such counts followed large changes of a gradient, but not always those of about 10%.", "Where the asymmetry is near 1, Vzz's sign and axis say little.", "The remaining notes are on the crystal's structure and ground state.", "Its volume ends 6% smaller than in the measured structure from which it began. The calculation leaves out thermal and zero-point expansion."]}, "run_times": {"this_property": ["r²SCAN+rVV10 single point with electric field gradients (48 atoms, 108 k-points): 16 s on 16 vCPUs (AMD EPYC).", "r²SCAN+rVV10 single point (48 atoms, 108 k-points): 34 s on 16 vCPUs (Intel Xeon).", "Together these used 13 vCPU-minutes."]}}